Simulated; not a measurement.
{"formula": "Mg7SCl12", "space_group": "R-3", "property": "refractive index and optical absorption", "method": {"name": "r²SCAN by independent particles, moved to HSE06's gap, without excitons, local fields, phonons or spin–orbit coupling", "program": "dft", "known_error": "In our tests on 54 crystals with direct gaps over 1.2 eV, it missed the refractive index measured below the gap by 3% on average, while Abbe numbers were about a quarter too high, and absorption near the edge was often only half the measured."}, "notes": ["The onsets share the error of HSE06's gap. In our tests on 19 crystals other than halides to which it gave over 6 eV, HSE06 missed the measured gap, mostly an edge of absorption, by 0.65 eV on average, and was usually too narrow.", "The remaining notes are on the crystal's structure and ground state.", "The gap of a halide in r²SCAN is typically 25 to 35% too narrow, by our tests."], "structure": {"cell": {"a": 13.079, "c": 8.903}, "sites": [["Mg", "3a", 0, 0, 0], ["Mg", "18f", 0.0485, 0.1814, 0.3303], ["S", "3b", 0, 0, 0.5], ["Cl", "18f", 0.0296, 0.5844, 0.1581], ["Cl", "18f", 0.0497, 0.1705, 0.8303]], "relaxed_in": "r²SCAN", "starting_structure": "a calculated one from the Alexandria database"}, "values": {"refractive_index_at_long_wavelengths": 1.75, "electronic_permittivity": 3.07, "refractive_index_at_589_nm": 1.78, "refractive_index_at_589_nm_by_polarisation": {"across c": 1.77, "along c": 1.78}, "birefringence_at_long_wavelengths": 0.003, "birefringence_at_589_nm": 0.003, "abbe_number": 45, "onset_of_direct_absorption_at_1_per_μm_eV": 6.27, "onset_above_band_gap_eV": 0.14, "onset_of_direct_absorption_at_10_per_μm_eV": 6.82, "direct_absorption_at_589_nm_per_μm": 0, "efficiency_of_an_ideal_solar_cell_0.5_μm_thick_by_direct_absorption_percent": 0.0}, "ground_state": {"method": "r²SCAN", "program": "dft", "energy_above_hull_meV_per_atom": 30, "magnetic_order": "none"}, "notes_on_the_results": {"notes": ["Every transition is moved up by 0.44 eV, which makes the least direct gap 6.14 eV, as in HSE06. That is also its band gap.", "The transition across r²SCAN's least direct gap, at Γ, is allowed: its Kane energy 2|p|²/m is 1.65 eV, as a mean over polarisations (0.00 across c and 4.9 along c). Another strong transition lies only 0.15 eV higher, and isn't counted.", "Some polarisation reaches 1 per μm at 6.17 eV, and at 6.29 eV all of them do, a spread of 0.13 eV. By axis, it is first reached at 6.29 eV across c and 6.17 eV along c.", "Up to 13 eV, the mean ε₂, smoothed by 0.1 eV, has peaks of 5.1 at 9.0 eV and 5.7 at 10.2 eV."]}, "run_times": {"this_property": ["HSE06 single point with band energies (20 atoms, 3×3×3 k-mesh, bands at 3 k-points): 41 s on 16 vCPUs (Intel Xeon).", "r²SCAN single point with independent-particle optics (20 atoms, 54 k-points, 169 bands, k·p interpolation between the k-points): 2.2 min on 4 vCPUs (Intel Xeon).", "r²SCAN single point with independent-particle optics (20 atoms, 54 k-points, 1 k-point for the optics, 53 empty bands): 43 s on 4 vCPUs (Intel Xeon).", "Together these used 23 vCPU-minutes."]}}